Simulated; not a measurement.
{"title": "CH₃* + H* → CH₄(g), at neighbouring atoms of two dimers in one row (Si–CH₃ and Ge–H) on otherwise H-covered Si(001)-2×1", "sort": "recombinative desorption", "process": "epitaxy on Si from the vapour, or its doping, pretreatment or contamination", "equation": "CH₃* + H* → CH₄(g)", "surface": "H-covered Si(001)-2×1: rows of dimers, eight to a cell. Each dangling bond bears H, except at the reacting site. The site is neighbouring atoms of two dimers in one row (Si and Ge), of which the first bears CH₃ and the second H. In the equation, * marks a group on the surface.", "series": [{"series": "recombinative desorption, as the reaction changes (crystal: Si; face: (001)-2×1; cover of the other sites: H; site: neighbouring atoms of two dimers in one row; site's atoms: Si and Ge)", "what_changes": "the reaction", "here": "CH₃* + H* → CH₄(g), at neighbouring atoms of two dimers in one row (Si–CH₃ and Ge–H)"}, {"series": "recombinative desorption, as the site's atoms change (reaction: CH₃* + H* → CH₄(g); crystal: Si; face: (001)-2×1; cover of the other sites: H; site: neighbouring atoms of two dimers in one row)", "what_changes": "the site's atoms", "here": "at neighbouring atoms of two dimers in one row (Si–CH₃ and Ge–H)"}, {"series": "recombinative desorption, as the site changes (reaction: CH₃* + H* → CH₄(g); crystal: Si; face: (001)-2×1; cover of the other sites: H; site's atoms: Si and Ge)", "what_changes": "the site", "here": "at neighbouring atoms of two dimers in one row (Si–CH₃ and Ge–H)"}, {"series": "recombinative desorption, as the cover of the other sites changes (reaction: CH₃* + H* → CH₄(g); crystal: Si; face: (001)-2×1; at neighbouring atoms of two dimers in one row (Si–CH₃ and Ge–H))", "what_changes": "the cover of the other sites", "here": "H"}], "method": {"slab": "The slab has 7 atomic layers, and was built at the bulk's r²SCAN+rVV10 lattice constants. Its lowest two layers are held, as is the underside's ending of H. The top's reconstruction and cover were chosen, and weren't tested against others. For this record DFT relaxed all but the 64 held atoms of the slab's 163 (GeSi₁₁₁CH₅₀), in a periodic cell of 15.37 by 15.37 Å at 90° (2.36 nm²) that is 25 Å high.", "dft": "Plane-wave PAW DFT in our DFT code, with a cutoff of 510 eV (around which the plane waves fade out), the single k-point (0.25, 0.25), Gaussian smearing of 0.02 eV and a dipole correction. Each gas is one molecule in a box, at the same cutoff. Structures were converged on r²SCAN+rVV10's own forces, to 0.03 eV/Å unless a doubt says otherwise, by our optimiser, in which a learned potential only chooses the next point. Each energy is then a single point with a search for lower electronic states, magnetic ones included. The values in HSE06-D3(BJ), rev-vdW-DF2 and RPBE are such single points on r²SCAN+rVV10's structures, and not those methods' own minima or saddles. RPBE has no dispersion term, so can put a state that dispersion binds, as it does a large adsorbed molecule, far too high.", "search": "Paths were searched with the potential PET-MAD (PET-MAD-S 1.6, learned from r²SCAN without spin), with D3(BJ) added. From 1 choice of reacting atoms it relaxed 95 poses with the bonds half made, tried to climb from 1 of them to saddles, and drove the bonds from 10 other starts, and found 11 paths, repeats included. 2 of the lowest paths were then tried in DFT. The record gives one that runs downhill from the gas if there is one, and otherwise the lowest, preferring those without side reactions. Each saddle has a negative curvature in DFT, and was followed down on both sides. A lower path, or another reaction altogether, may exist.", "clusters": "A value “on a cluster” is the slab's in HSE06-D3(BJ), plus the named method's less HSE06-D3(BJ)'s on CH18GeSi8, which is cut from each structure around the reacting atoms, with H on its 12 cut bonds. A gas is its own cluster. Those runs are our DFT code's, all-electron and scalar-relativistic, with the functionals in x2c-TZVPPall with added diffuse functions, and with no counterpoise correction. CCSD(T) is on restricted Hartree–Fock orbitals, with a frozen core and frozen natural orbitals, in x2c-TZVPPall, and MP2 adds the step to x2c-QZVPPall with diffuse functions, without extrapolating. Whatever the cluster leaves out, such as most of a molecule's binding by dispersion, stays the hybrid's. As a test of the cut, the change from r²SCAN+rVV10 to HSE06-D3(BJ) in the barrier differs by 0.00 eV between cluster and slab, or 0% of that value.", "zero_point_terms": "They are harmonic, from the vibrations of 14 atoms at and around the reacting bonds, with all the others held. Each is for r²SCAN+rVV10's own states, and needn't suit a method whose value is between others.", "warnings": "The optimiser's points go through the program's interface for dynamics, which can warn of a trajectory's energy whenever the search jumps to an unrelated structure. A real change of electronic state at a given structure shows against its single point, and is then listed as a doubt."}, "known_errors": ["This sort of step missed our check against measurements. Against 6 measured barriers to the desorption of H₂ from Si, Ge and diamond, and of HCl and HBr from Ge, with zero-point terms added and the lowest of our mechanisms for each, r²SCAN+rVV10 was off by 0.33 eV on average (15% of their mean size), and too high in 4. On the same structures the error was 0.34 eV (15%) in HSE06-D3(BJ), 0.43 eV (19%) in rev-vdW-DF2, 0.49 eV (21%) in RPBE. Of 8 differences over 0.3 eV between those cases, r²SCAN+rVV10 had the right sign in 8, and was off by 0.63 eV (39%) on average. Most of the references rest on desorption peaks with an assumed prefactor, and are uncertain by about 15%. The largest misses, on diamond, are each for one mechanism. ", "In 94 random steps of this kind, a second search with two to four times the tries found a path more than 0.1 eV lower, or one with no barrier, in 6, where barriers averaged 1.0 eV. Six slower ones hadn't ended, and neither search can find a mechanism that wasn't among its routes.", "On our structures, mostly of non-metals, VASP's single points repeated 133 of r²SCAN+rVV10's barriers to 0.008 eV on average (1% of their mean size), and 159 reaction energies to 0.012 eV (1%). A finer k-mesh moved such values by under 0.01 eV on average (under 1%), and by 0.17 eV at most.", "Energies are electronic ones, extrapolated to no smearing, with no zero-point, thermal or entropy terms and no spin–orbit coupling. They hold for this slab and coverage, and the slab's size wasn't varied for this case."], "doubts": ["Some of these results are doubtful; see the notes after them."], "reacting_bonds": {"site_and_mechanism": "the two groups join and leave", "bonds_to_form": ["C160–H159"], "bonds_to_break": ["Si11–C160", "Ge15–H159"]}, "outcome": "One saddle was found on the path.", "values": [{"quantity": "barrier", "definition": "The energy of the saddle less that of the surface before the step.", "eV": {"r²SCAN+rVV10": 2.76, "CCSD(T) on a cluster": 3.08, "HSE06-D3(BJ)": 2.8, "rev-vdW-DF2": 2.53, "RPBE": 2.58, "ωB97M-V on a cluster": 3.09}, "agreement": "The slab's 3 methods with dispersion span 0.27 eV, or 10% of r²SCAN+rVV10's value.", "zero_point_term_to_add_eV": {"r²SCAN+rVV10": -0.11}}, {"quantity": "reverse barrier", "definition": "The energy of the saddle less that of the path's end.", "eV": {"r²SCAN+rVV10": 1.08, "CCSD(T) on a cluster": null, "HSE06-D3(BJ)": 1.11, "rev-vdW-DF2": 0.94, "RPBE": 1.16, "ωB97M-V on a cluster": null}, "agreement": "The slab's 3 methods with dispersion span 0.17 eV, or 16% of r²SCAN+rVV10's value.", "zero_point_term_to_add_eV": {"r²SCAN+rVV10": -0.13}}, {"quantity": "reaction energy", "definition": "The energy of the products apart less that of the surface before the step. It's negative where the step releases energy. The surface after is the lowest of 3 relaxed forms.", "eV": {"r²SCAN+rVV10": 1.79, "CCSD(T) on a cluster": null, "HSE06-D3(BJ)": 1.82, "rev-vdW-DF2": 1.71, "RPBE": 1.35, "ωB97M-V on a cluster": null}, "agreement": "The slab's 3 methods with dispersion agree on the sign, and span 0.11 eV, or 6% of r²SCAN+rVV10's value. RPBE, without dispersion, has the same sign as r²SCAN+rVV10.", "zero_point_term_to_add_eV": {"r²SCAN+rVV10": 0.01}}, {"quantity": "reaction energy before anything leaves", "definition": "The energy of the path's end less that of the surface before the step.", "eV": {"r²SCAN+rVV10": 1.68, "CCSD(T) on a cluster": null, "HSE06-D3(BJ)": 1.69, "rev-vdW-DF2": 1.59, "RPBE": 1.42, "ωB97M-V on a cluster": null}, "agreement": "The slab's 3 methods with dispersion agree on the sign, and span 0.10 eV, or 6% of r²SCAN+rVV10's value. RPBE, without dispersion, has the same sign as r²SCAN+rVV10.", "zero_point_term_to_add_eV": {"r²SCAN+rVV10": 0.02}}, {"quantity": "desorption energy of what leaves", "definition": "The energy of the products apart less that of the path's end. It includes the surface's relaxation afterwards, and no barrier to it was searched for.", "eV": {"r²SCAN+rVV10": 0.11, "CCSD(T) on a cluster": null, "HSE06-D3(BJ)": 0.14, "rev-vdW-DF2": 0.11, "RPBE": -0.07, "ωB97M-V on a cluster": null}, "agreement": "The slab's 3 methods with dispersion agree on the sign, and span 0.03 eV, or 27% of r²SCAN+rVV10's value. RPBE, without dispersion, has the opposite sign to r²SCAN+rVV10.", "zero_point_term_to_add_eV": {"r²SCAN+rVV10": -0.01}}], "rate_constants": {"about": "log₁₀ of rates in s⁻¹ over one saddle at one site, by harmonic transition-state theory. Each takes its method's energies, and r²SCAN+rVV10's quantum vibrations of the atoms that the zero-point terms cover, with those under 50 cm⁻¹ raised to that. The spread is that of the methods with dispersion. It isn't the whole error, since tunnelling, other paths, anharmonic motion and the other atoms' entropy are left out. None is given where a barrier is too low for the theory, or from a molecule that the method binds by under 3kT. They haven't been checked against measurements, and aren't rates of growth or etching.", "tables": [{"of": "From the surface before the step over the saddle.", "rates": [{"celsius": 400, "log10_per_second": {"r²SCAN+rVV10": -6.9, "CCSD(T) on a cluster": -9.3, "HSE06-D3(BJ)": -7.2, "rev-vdW-DF2": -5.2, "RPBE": -5.6, "ωB97M-V on a cluster": -9.4}, "spread_in_decades": 4.2}, {"celsius": 600, "log10_per_second": {"r²SCAN+rVV10": -2.3, "CCSD(T) on a cluster": -4.1, "HSE06-D3(BJ)": -2.5, "rev-vdW-DF2": -1.0, "RPBE": -1.3, "ωB97M-V on a cluster": -4.2}, "spread_in_decades": 3.2}, {"celsius": 800, "log10_per_second": {"r²SCAN+rVV10": 0.6, "CCSD(T) on a cluster": -0.9, "HSE06-D3(BJ)": 0.4, "rev-vdW-DF2": 1.7, "RPBE": 1.5, "ωB97M-V on a cluster": -0.9}, "spread_in_decades": 2.6}, {"celsius": 1000, "log10_per_second": {"r²SCAN+rVV10": 2.6, "CCSD(T) on a cluster": 1.4, "HSE06-D3(BJ)": 2.5, "rev-vdW-DF2": 3.5, "RPBE": 3.3, "ωB97M-V on a cluster": 1.3}, "spread_in_decades": 2.2}]}]}, "notes": ["CCSD(T) on a cluster gave no energy for the path's end and the surface after the step. A closed shell or a doublet on the cluster can't stand for the slab's spin.", "ωB97M-V on a cluster gave no energy for the path's end and the surface after the step. A closed shell or a doublet on the cluster can't stand for the slab's spin."], "states": {"about": "All of these are r²SCAN+rVV10's, unless a key names another method. An atom's number is its place in the cell, and a bonded neighbour is any atom within about 1.3 times the sum of the covalent radii, which at a saddle can be a mere contact. Energies count from the surface before the step, with any arriving gas far away. An imaginary wavenumber is from DFT's curvature along a direction that the optimiser's model gave, so its size is a lower limit. Stiff vibrations are the harmonic ones above 1300 cm⁻¹, of the atoms around the reacting bonds alone. Bader's charges are left out where their basins were doubtful, and on a slab with covalent bonds between like atoms, where their signs can mislead. Löwdin's are on another scale, and are too positive by the electrons that their orbitals miss, as their mean shows. Atoms' moments are Hirshfeld's. A slab's gap and edges are those of the whole thin slab at its k-points, surface states and underside included, so they aren't the material's own. Those points omit Γ, so they can overstate even the slab's gap, and serve only to compare states. Where a molecule has no bound empty level, its LUMO is a state of its box. The dipole is the whole cell's, and is positive where its positive end is on top.", "in_order": [{"state": "the surface before the step", "is": "a minimum", "energy_eV": 0.0, "lengths_Å": {"C160–H159": 3.88, "Si11–C160": 1.89, "Ge15–H159": 1.54}, "stiff_vibrations_per_cm": [1446, 1447, 2056, 2146, 2159, 3018, 3102, 3110], "bonded_neighbours_Å": {"Si11": "C160 1.89, Si27 2.35, Si23 2.36, Si12 2.41", "Ge15": "H159 1.54, Si31 2.39, Si27 2.40, Si16 2.45", "H159": "Ge15 1.54", "C160": "H163 1.09, H162 1.09, H161 1.09, Si11 1.89"}, "loewdin_charges_e": {"Si11": 0.37, "Ge15": 0.02, "H159": -0.02, "C160": -0.72, "mean of all atoms": 0.04}, "gap_eV": {"r²SCAN+rVV10": 1.98, "HSE06-D3(BJ)": 2.43}, "band_edges_from_the_vacuum_eV": {"r²SCAN+rVV10": {"highest_filled": -5.29, "lowest_empty": -3.31}, "HSE06-D3(BJ)": {"highest_filled": -5.54, "lowest_empty": -3.1}}, "dipole_e_Å": 0.32}, {"state": "the path's start", "is": "a minimum", "energy_eV": 0.0, "lengths_Å": {"C160–H159": 3.89, "Si11–C160": 1.89, "Ge15–H159": 1.54}}, {"state": "the saddle", "is": "a saddle", "energy_eV": 2.76, "lengths_Å": {"C160–H159": 1.36, "Si11–C160": 2.12, "Ge15–H159": 1.98}, "angles_deg": {"Si11–C160–H159": 79, "Ge15–H159–C160": 175}, "imaginary_wavenumber_per_cm": 1174, "stiff_vibrations_per_cm": [1359, 1426, 1459, 2139, 2146, 2765, 3036, 3123], "bonded_neighbours_Å": {"Si11": "C160 2.12, Si27 2.32, Si23 2.39, Si12 2.40", "Ge15": "Si27 2.40, Si31 2.47, Si16 2.48", "H159": "C160 1.36", "C160": "H162 1.09, H161 1.09, H163 1.12, H159 1.36, Si11 2.12"}, "loewdin_charges_e": {"Si11": 0.31, "Ge15": -0.23, "H159": 0.18, "C160": -0.7, "mean of all atoms": 0.04}, "gap_eV": {"r²SCAN+rVV10": 1.86, "HSE06-D3(BJ)": 2.27}, "dipole_e_Å": 0.47}, {"state": "the path's end", "is": "a minimum", "energy_eV": 1.68, "lengths_Å": {"C160–H159": 1.09, "Si11–C160": 3.85, "Ge15–H159": 3.23}, "bonded_neighbours_Å": {"Si11": "Si27 2.33, Si23 2.33, Si12 2.40", "Ge15": "Si31 2.39, Si27 2.39, Si16 2.46", "H159": "C160 1.09", "C160": "H163 1.09, H161 1.09, H162 1.09, H159 1.09"}, "loewdin_charges_e": {"Si11": 0.03, "Ge15": -0.05, "H159": 0.18, "C160": -0.64, "mean of all atoms": 0.04}, "moments_muB": {"cell": 0.0, "Si11": 0.54, "Ge15": -0.5}, "gap_eV": {"r²SCAN+rVV10": 1.06, "HSE06-D3(BJ)": 1.4}, "dipole_e_Å": 0.22}, {"state": "the surface after the step", "is": "a minimum", "stiff_vibrations_per_cm": [2158, 2160], "bonded_neighbours_Å": {"Si11": "Si27 2.33, Si23 2.33, Si12 2.40", "Ge15": "Si27 2.39, Si31 2.39, Si16 2.46"}, "loewdin_charges_e": {"Si11": 0.03, "Ge15": -0.05, "mean of all atoms": 0.04}, "moments_muB": {"cell": 0.0, "Si11": -0.56, "Ge15": 0.52}, "gap_eV": {"r²SCAN+rVV10": 1.06, "HSE06-D3(BJ)": 1.41}, "band_edges_from_the_vacuum_eV": {"r²SCAN+rVV10": {"highest_filled": -5.12, "lowest_empty": -4.06}, "HSE06-D3(BJ)": {"highest_filled": -5.29, "lowest_empty": -3.88}}, "dipole_e_Å": 0.19}, {"state": "the leaving gas", "is": "a molecule of CH₄", "lengths_Å": {"C160–H159": 1.09}, "bonded_neighbours_Å": {"H159": "C160 1.09", "C160": "H161 1.09, H163 1.09, H162 1.09, H159 1.09"}, "loewdin_charges_e": {"H159": 0.21, "C160": -0.65, "mean of all atoms": 0.04}, "homo_lumo_gap_eV": {"r²SCAN+rVV10": 9.73, "HSE06-D3(BJ)": 10.18}}]}, "structures": {"about": "Positions in Å of the reacting groups and the atoms that hold them, with the vacuum along +z. The slab is periodic in its plane, so two bonded atoms may be printed a cell apart. The minima and saddles are r²SCAN+rVV10's.", "the path's start": "Si11 8.38 7.67 15.03; Si12 10.80 7.68 14.99; Ge15 8.40 11.53 15.02; Si16 10.85 11.53 14.99; Si23 7.80 5.77 13.76; Si27 7.79 9.58 13.77; Si31 7.79 13.47 13.77; H159 7.85 11.54 16.46; C160 7.69 7.66 16.78; H161 8.12 8.47 17.37; H162 6.61 7.78 16.76; H163 7.92 6.71 17.27", "the saddle": "Si11 8.43 7.88 14.82; Si12 10.82 7.73 14.95; Ge15 8.34 11.36 15.22; Si16 10.80 11.50 14.99; Si23 7.77 5.80 13.84; Si27 7.83 9.72 13.54; Si31 7.78 13.36 13.88; H159 8.00 9.67 16.20; C160 7.78 8.44 16.76; H161 8.40 8.71 17.62; H162 6.72 8.63 16.95; H163 7.84 7.33 16.80", "the path's end": "Si11 8.42 7.66 14.92; Si12 10.82 7.68 14.98; Ge15 8.40 11.55 15.02; Si16 10.86 11.54 15.00; Si23 7.79 5.75 13.75; Si27 7.76 9.59 13.79; Si31 7.79 13.48 13.75; H159 9.45 9.59 17.36; C160 8.88 9.47 18.28; H161 9.33 10.08 19.06; H162 7.86 9.80 18.12; H163 8.89 8.43 18.58"}, "notes_on_the_results": {"doubts": ["A further relaxation, which began with an unpaired electron on each lone dangling bond, lowered the path's end by 0.05 eV in r²SCAN+rVV10, and the values use that form. The way to it wasn't calculated, and any other state with two such bonds may be too high by about as much."]}, "run_times": ["relaxations with the learned potential PET-MAD and D3(BJ) (163 atoms): 34 s on 8 vCPUs (AMD EPYC).", "search for the step's paths with the learned potential PET-MAD and D3(BJ) (163 atoms): 5,150 s on 16 vCPUs (AMD EPYC).", "r²SCAN+rVV10 relaxation in our DFT code, with the learned potential PET-MAD choosing the steps, 7 runs (158 to 165 atoms): 77 to 321 s each on 16 vCPUs (AMD EPYC, Intel Xeon).", "r²SCAN+rVV10 single point in our DFT code, with a search for lower electronic states, 10 runs (158 to 163 atoms): 144 to 500 s each on 16 vCPUs (AMD EPYC, Intel Xeon).", "r²SCAN+rVV10 search for saddles and their ends in our DFT code, with the learned potential PET-MAD choosing the steps (163 atoms): 2,271 s on 16 vCPUs (AMD EPYC).", "r²SCAN+rVV10 relaxation of a molecule in our DFT code, with the learned potential PET-MAD choosing the steps (5 atoms): 24 s on 8 vCPUs (AMD EPYC).", "r²SCAN+rVV10 single point of a molecule in our DFT code, with a search for lower electronic states (5 atoms): 27 s on 8 vCPUs (AMD EPYC).", "rev-vdW-DF2 single point of a molecule in our DFT code, with a search for lower electronic states (5 atoms): 10 s on 8 vCPUs (AMD EPYC).", "RPBE single point of a molecule in our DFT code, with a search for lower electronic states (5 atoms): 11 s on 8 vCPUs (AMD EPYC).", "HSE06-D3(BJ) single point of a molecule in our DFT code, with a search for lower electronic states (5 atoms): 12 s on 8 vCPUs (AMD EPYC).", "rev-vdW-DF2 single point in our DFT code, with a search for lower electronic states (163 atoms): 115 s on 16 vCPUs (AMD EPYC).", "RPBE single point in our DFT code, with a search for lower electronic states (163 atoms): 89 s on 16 vCPUs (AMD EPYC).", "HSE06-D3(BJ) single point in our DFT code, with a search for lower electronic states (163 atoms): 29 s on one H200.", "rev-vdW-DF2 single points on 3 structures in our DFT code, with a search for lower electronic states (163 atoms): 558 s on 16 vCPUs (AMD EPYC).", "RPBE single points on 3 structures in our DFT code, with a search for lower electronic states (163 atoms): 455 s on 16 vCPUs (AMD EPYC).", "HSE06-D3(BJ) single points on 3 structures in our DFT code, with a search for lower electronic states (163 atoms): 2,708 s on 16 vCPUs (Intel Xeon).", "r²SCAN+rVV10 force constants by finite differences in our DFT code, 4 runs (158 to 163 atoms): 1,504 to 4,259 s each on 16 vCPUs (AMD EPYC).", "r²SCAN+rVV10 force constants by finite differences in our DFT code (5 atoms): 93 s on 8 vCPUs (AMD EPYC).", "single points of a molecule or a capped cluster in HSE06-D3(BJ), ωB97M-V, r²SCAN+rVV10, in a triple-zeta basis, in our DFT code, 3 runs (5 to 28 atoms): 5 to 61 s each on 8 vCPUs (Intel Xeon).", "CCSD(T) of a molecule or a capped cluster in a triple-zeta basis, with MP2 in a quadruple-zeta one, in our DFT code, 2 runs (28 atoms): 227 to 283 s each on 32 vCPUs (AMD EPYC, Intel Xeon).", "CCSD(T) of a molecule or a capped cluster in a triple-zeta basis, with MP2 in a quadruple-zeta one, in our DFT code (5 atoms): 7 s on 8 vCPUs (Intel Xeon)."]}